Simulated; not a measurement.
{"fragment": "CH3C", "formula": "C2H3", "face": "TaSi₂(10-12)", "about": "Part of a network of reactions for the thermal atomic layer deposition of TaSi2 on itself. The slab was cut from the crystal at rev-vdW-DF2's lattice (a = 4.800, c = 6.586 Å), and is 7.6 Å thick, with its lowest 52% of atoms held and Si outermost. In rev-vdW-DF2 it had the lowest surface energy of 24 endings of 6 low-index faces that aren't polar, each in its smallest cell, at chemical potentials midway between those of the film's equilibria with its two neighbouring solids. In rev-vdW-DF2's tests of this slab with Cl, CO and an adatom, a finer k-mesh than the energies' moved an energy of adsorption by up to 0.009 eV (0.6%), a wider cell (where the site was the same) by 0.01 eV (0.7%), and more held layers by 0.06 eV (3.8%), where the percentages are of those energies' mean size.", "method": "Plane-wave PAW DFT. rev-vdW-DF2 made the structures and vibrations, from starts that learned potentials proposed, and r²SCAN+rVV10, optB88-vdW and RPBE are single points on those structures. optB88-vdW is close kin to rev-vdW-DF2, so their agreement shows little, and RPBE has no dispersion, so it binds large fragments too weakly. A star marks what is adsorbed. Each fragment is alone in its cell on a clean face, where a film that grows is crowded and rough. Energies are electronic, with no zero-point energy unless they say so. The slab is Ta27Si60, with its lowest 45 atoms held, in a cell of 1.53 nm² by 22.5 Å, with a dipole correction. Its k-mesh is 2×2 shifted for structures and 3×3 shifted for energies, which are extrapolated from a Gaussian smearing of 0.2 eV. Each energy had a search for lower electronic states. rev-vdW-DF2's also tested for a magnet, and the other methods have spin only where it found one. Free molecules and solids were relaxed in rev-vdW-DF2 too, in cells and meshes of their own, and each method has one cutoff for them and the slab. Atoms count as bonded within 1.22 times the sum of their covalent radii plus 0.1 Å, and hollows of different stacking aren't told apart. Wavenumbers are with the slab held still, so by the reduced mass the stretch of a bond to one of its atoms is too low, by up to about half where that atom is much the lighter.", "search": "The learned potential PET-MAD relaxed 40 starts, which were made by docking it at random sites. It then tried 16 changes to the lowest. Another learned potential relaxed 96 more starts. DFT relaxed 4 of the proposed structures.", "known_errors": ["Against 9 binding energies of H, O and small molecules on Ru, Rh and Ir, derived from measurements, the mean absolute error was 0.33 eV (29% of the mean size) in rev-vdW-DF2, 0.49 (43%) in r²SCAN+rVV10, 0.33 (29%) in optB88-vdW and 0.29 (25%) in RPBE. In rev-vdW-DF2, all of them were too strong. RPBE's error is mostly that of NH₃ and two alkanes, which it binds too weakly or not at all. In rev-vdW-DF2, 7 differences between them of over 0.2 eV (0.61 on average) were 25% off, and 100% had the right sign. So rev-vdW-DF2 missed our pass mark (0.2 eV and 25%, with differences under 50% off and 85% right in sign). Trends between faces are barely tested. No measured case had a halogen, a precursor or a large ligand, or was on Mo or a compound.", "A random 75 early fragments were searched again, about three times as hard and from another seed. In rev-vdW-DF2 that found a state over 0.1 eV lower (3% of a mean formation energy) in 6 of them, by at most 0.8 eV. The larger ones among them had had about 50 to 65 starts on PET-MAD, where later ones have 112."], "formation_energy_eV": {"reaction": "2 CH4(g) → CH3C* + 2.5 H2(g)", "rev-vdW-DF2": 1.31, "r²SCAN+rVV10": 1.49, "optB88-vdW": 1.29, "RPBE": 2.03, "range": "0.74 eV, 48% of their mean size (0.20 eV without RPBE)", "signs": "agree"}, "in_rev-vdW-DF2": {"bonded": "C to 2 Si and 1 Ta", "bonds_to_the_slab_Å": {"C1–Si(s)": [1.85, 1.9], "C1–Ta(s)": [2.27]}, "own_bonds_Å": {"C1–C2": 1.53, "C2–H3": 1.1, "C2–H4": 1.1, "C2–H5": 1.1}, "bader_charge_e": -1.65, "bader_charges_e": {"C1": -1.71, "C2": 0.04, "H3": 0.01, "H4": 0.0, "H5": 0.0}, "work_function_eV": {"clean": 4.94, "with_it": 4.81}, "d_band_centre_of_the_bonded_atoms_when_clean_eV": 0.57, "largest_move_of_a_slab_atom_Å": 0.42, "wavenumbers_cm-1": "152 182 203 357 393 604 994 1022 1044 1350 1422 1427 2901 2959 2968", "poses_and_their_eV_above_it_on_the_structures_mesh": [["C to 2 Si and 1 Ta", 0.0], ["C to 1 Si and 2 Ta", 0.06], ["C to 2 Si and 1 Ta", 0.11], ["C to 1 Si and 2 Ta", 0.23]], "structure_Å": "C1 0.00 0.00 0.29; C2 0.50 -0.40 1.68; H3 1.58 -0.66 1.64; H4 0.37 0.40 2.42; H5 -0.03 -1.30 2.05; Ta(s) -0.14 -1.28 -1.58; Si(s) 0.77 1.38 -0.67; Si(s) -1.89 0.05 0.05"}, "run_times": ["a search for a fragment's poses with the learned potential PET-MAD (92 atoms): 113 s on 16 vCPUs (AMD EPYC).", "relaxations with a learned potential, and not DFT (92 atoms): 10 s on one shared H100.", "rev-vdW-DF2 relaxation of a slab, 5 runs (87 to 92 atoms): 36 to 269 s each on 16 vCPUs (AMD EPYC, Intel Xeon).", "rev-vdW-DF2 single point on a slab, with a search for lower electronic states, 4 runs (87 to 92 atoms): 24 to 517 s each on 16 vCPUs (AMD EPYC, Intel Xeon).", "r²SCAN+rVV10 single point on a slab, with a search for lower electronic states, 2 runs (87 to 92 atoms): 109 to 256 s each on 16 vCPUs (AMD EPYC, Intel Xeon).", "optB88-vdW single point on a slab, with a search for lower electronic states, 2 runs (87 to 92 atoms): 45 to 133 s each on 16 vCPUs (AMD EPYC, Intel Xeon).", "RPBE single point on a slab, with a search for lower electronic states, 2 runs (87 to 92 atoms): 39 to 64 s each on 16 vCPUs (AMD EPYC, Intel Xeon).", "rev-vdW-DF2 force constants of an adsorbate by finite differences in the DFT code (92 atoms): 512 s on 16 vCPUs (AMD EPYC)."]}